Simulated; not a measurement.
{"material": "amorphous SiO₂/largely crystalline HfO₂ with an oxide layer of 75% Ti and 25% Eu", "family": "dipole layers between amorphous silica and largely crystalline hafnia", "design": {"dopant": "Eu", "codopant": "Ti", "share": 75}, "added_cations_1e14_per_cm2": {"Eu": 1.81, "Ti": 5.44}, "method": "Learned potentials made this structure. NEP89 quenched the two films, and PET-MAD relaxed them, and then, with every mass set to 25 u, melted the middle of the stack at 5000 K, held it at 3200 K for 4.5 ps, cooled it to 1400 K in 9 ps and then to 100 K, and relaxed it. r²SCAN in VASP at 420 eV (PAW, Γ point, dipole correction) then relaxed it for up to 12 steps, towards 0.12 eV/Å. Atoms tagged 0 stayed where the potentials put them, and those tagged 2 moved as one body. A threshold shift is the vacuum step of a blank, which is the same stack with a layer of HfO₂, less this stack's. The learned potential is poor for open 4f shells, so it melted Y in place of Eu, and only the DFT relaxation tells the two apart. There Eu is trivalent, with its 4f electrons held in the core, so their levels are left out of the gap. Our DFT code has no PAW file of Eu, Gd or Yb with 4f in the core, so VASP calculated these cells. The undoped ones are our DFT code's.", "check_against_measurements": "This method missed its check: for six elements, differences between mean shifts were 0.32 V off, where 0.25 was allowed and predicting no change gives 0.44. That supports a large change's direction, and not its size. The other quantities are unchecked. No measured shift was compared for Eu. Measured with Ti alone, in other stacks: about +0.25 V for 1 nm of its oxide (Maeng et al., Applied Physics Letters 96, 082905, 2010).", "limits": "There is no silicon channel, gate metal or fixed charge, and the layer was put at the interface by hand. The potentials have no explicit long-range electrostatics. PET-MAD's energies favour large dipoles more than r²SCAN's do, so it probably exaggerates differences between layers. The slab's free faces can set its gap. The melt's height is fixed by an assumed volume for each oxide, which the added thickness mostly repeats.", "note": "This is one small glass. Its step scatters from glass to glass by 0.6 to 1.2 V, depending on the layer, so only the mean of many is a prediction. A state's shares are of its weight inside VASP's PAW spheres, and another division would give other shares.", "zero_of_the_shifts": "The blank only adds HfO₂ to HfO₂, which should shift nothing, yet its vacuum step lies 0.26 ± 0.05 V from that of the stack with no layer, for an unknown cause. So the zero of these shifts is unsure by about that much, and those from the blank were mostly more negative than the measured ones. This layer's mean shift is negative from the blank and positive from the stack with no layer, so the calculation doesn't show which way it moves a threshold.", "threshold_shift_of_all_cells_V": {"mean": -0.197, "standard_error": 0.057, "cells": 125, "mean_from_the_stack_with_no_layer": 0.061}, "r2SCAN": {"vacuum_step_hafnia_less_silica_eV": -0.183, "slab_gap_eV": 2.822, "highest_filled_state_shares": {"O": 0.95, "Si": 0.0, "Hf": 0.05, "Eu": 0.0, "Ti": 0.0}, "lowest_empty_state_shares": {"O": 0.07, "Si": 0.0, "Hf": 0.02, "Eu": 0.04, "Ti": 0.88}, "threshold_shift_V": -0.793, "largest_force_left_eV_per_angstrom": 0.218, "dopants": {"Eu": {"effective_coordination_number": 5.79, "oxygen_bond_angstrom": 2.327, "share_of_its_oxygens_on_Si": 0.5, "share_of_its_oxygens_on_Hf": 0.42}, "Ti": {"effective_coordination_number": 4.28, "oxygen_bond_angstrom": 1.862, "share_of_its_oxygens_on_Si": 0.32, "share_of_its_oxygens_on_Hf": 0.5}}, "Si_O_Si_bridges": 42, "oxygens_on_one_Si": 12, "O_O_bonds": 0}, "structure_from_the_learned_potentials": {"cell_angstrom": [10.5, 10.5, 29.0], "elements": "O O O O O O Si O Si Si Si O O O O O Si Si Si O O O O O O Si Si Si O O O Si O O O O Si O O O O Si O O O O Si Si O O Si Si O O Si O O O O O Si Si Si Si O O O Si O O O Si O O Hf O O Hf O Hf O O O Hf O Hf O O O O Hf O Hf Hf Hf Hf O O O O O O Hf O O O Hf O Hf O O O O Hf O O Hf Hf O O O Hf O O Hf O Hf O O O Hf Hf O O O Hf Hf O O O O Hf O O O O O O O Eu Ti Ti Eu O O O O O O Ti Ti O O Ti O Ti O", "tags": "10111001101101000101001001100010000101111001000010001111001111100101010121112212222122111221211121121122211112112222121221122112211122122111222111111111111111111111111", "positions_angstrom": [[7.98, 2.716, 9.633], [5.072, 6.774, 6.429], [5.138, 6.475, 10.211], [7.655, 4.318, 11.484], [0.345, 8.49, 11.829], [7.881, 7.636, 6.092], [1.552, 8.604, 6.435], [4.004, 8.493, 11.151], [4.435, 5.146, 9.657], [4.148, 9.952, 6.267], [6.721, 0.508, 11.457], [6.604, 8.579, 10.746], [2.979, 3.093, 6.336], [9.64, 2.858, 18.122], [3.766, 5.393, 8.159], [9.77, 1.144, 8.524], [4.413, 2.364, 6.568], [5.383, 7.621, 11.327], [8.202, 1.289, 8.928], [5.632, 4.024, 9.654], [1.189, 4.68, 7.918], [5.832, 3.13, 6.26], [2.524, 10.209, 12.451], [2.469, 7.542, 7.299], [9.342, 5.638, 5.371], [0.135, 8.382, 10.228], [3.806, 10.028, 11.49], [9.357, 4.074, 5.818], [6.7, 7.83, 8.284], [0.802, 9.751, 7.298], [0.799, 6.97, 9.73], [0.252, 5.694, 8.779], [4.373, 0.968, 5.72], [9.897, 6.681, 7.779], [2.63, 5.498, 5.836], [7.989, 6.458, 10.226], [3.447, 0.871, 8.721], [5.769, 10.267, 16.229], [0.848, 9.782, 9.8], [6.223, 2.117, 11.465], [9.597, 5.643, 12.364], [7.42, 2.819, 6.54], [1.883, 1.278, 8.538], [5.035, 4.303, 12.937], [0.444, 3.66, 5.73], [4.423, 2.023, 8.156], [1.805, 4.212, 6.462], [0.62, 0.262, 8.537], [9.092, 8.633, 9.667], [3.784, 10.035, 7.86], [9.432, 7.019, 6.239], [6.34, 7.835, 6.706], [5.242, 0.047, 12.184], [9.903, 4.807, 9.847], [7.622, 7.909, 9.647], [3.355, 4.677, 10.809], [8.34, 2.939, 5.132], [7.462, 1.465, 7.473], [5.786, 7.204, 12.787], [3.722, 0.583, 10.276], [0.71, 3.324, 17.962], [8.837, 5.317, 10.986], [3.504, 4.697, 12.448], [3.541, 6.37, 6.884], [8.438, 3.956, 7.216], [7.361, 0.305, 9.938], [2.795, 9.296, 5.562], [6.809, 3.351, 10.534], [5.598, 9.187, 6.142], [0.169, 10.462, 13.553], [0.24, 7.899, 5.695], [1.177, 9.347, 12.946], [7.802, 3.036, 21.85], [0.04, 10.059, 16.904], [2.717, 6.584, 19.527], [1.171, 6.948, 16.283], [7.801, 10.037, 21.851], [3.963, 1.282, 22.347], [8.921, 6.22, 15.166], [1.298, 6.531, 23.442], [7.846, 1.284, 23.807], [10.33, 6.533, 22.048], [10.329, 3.033, 22.05], [7.812, 2.926, 19.676], [2.593, 4.782, 23.818], [1.298, 3.031, 23.443], [9.015, 7.702, 17.533], [6.869, 2.763, 17.527], [8.318, 0.066, 18.131], [7.845, 4.783, 23.806], [6.553, 3.03, 23.437], [3.616, 1.255, 20.238], [9.215, 4.782, 22.335], [2.967, 3.078, 19.682], [5.628, 4.765, 18.111], [7.339, 10.082, 19.821], [0.152, 1.281, 23.863], [3.678, 4.887, 20.2], [6.256, 8.972, 18.506], [5.406, 1.28, 23.868], [6.047, 2.285, 15.081], [9.13, 1.199, 20.22], [1.299, 10.03, 23.443], [0.151, 4.783, 23.864], [2.552, 6.535, 21.861], [3.407, 4.945, 15.565], [7.58, 9.526, 16.594], [9.09, 4.69, 20.23], [4.819, 1.532, 16.826], [10.328, 10.031, 22.052], [6.541, 1.346, 19.874], [4.229, 3.128, 18.051], [5.076, 10.031, 22.055], [6.552, 6.53, 23.436], [2.593, 1.285, 23.82], [5.405, 8.28, 23.868], [4.618, 8.47, 17.28], [9.216, 1.282, 22.335], [0.893, 9.822, 19.348], [2.55, 3.036, 21.86], [7.803, 6.535, 21.85], [9.053, 6.58, 19.522], [0.605, 6.926, 19.215], [2.593, 8.284, 23.817], [3.965, 8.281, 22.346], [8.761, 8.399, 20.234], [2.836, 9.982, 19.608], [5.405, 4.781, 23.868], [7.845, 8.283, 23.805], [1.536, 4.426, 18.823], [10.224, 0.722, 18.515], [0.582, 8.28, 17.59], [0.151, 8.28, 23.865], [5.076, 3.031, 22.055], [3.861, 7.595, 15.55], [6.552, 10.03, 23.437], [9.216, 8.281, 22.335], [7.838, 0.303, 12.578], [1.081, 3.293, 16.408], [4.461, 6.47, 18.207], [5.077, 6.53, 22.054], [3.963, 4.781, 22.347], [2.55, 10.037, 21.861], [3.666, 8.257, 20.271], [2.743, 3.384, 13.14], [8.449, 9.019, 14.808], [8.323, 0.96, 15.573], [1.033, 5.046, 14.431], [3.194, 6.095, 13.178], [5.238, 6.115, 14.498], [7.778, 6.453, 16.561], [8.918, 0.0, 14.057], [4.693, 2.19, 13.414], [6.484, 7.696, 16.202], [3.866, 10.485, 17.85], [6.506, 5.045, 16.132], [8.795, 3.582, 14.696], [6.292, 4.164, 19.794], [7.572, 5.793, 18.291], [2.317, 3.681, 15.098], [2.253, 6.79, 14.874], [3.512, 2.06, 15.39], [2.641, 8.281, 18.086], [7.628, 2.7, 15.816], [1.635, 8.265, 14.025], [9.739, 5.054, 14.104], [1.436, 1.971, 18.681]]}, "structure_after_r2SCAN": {"cell_angstrom": [10.5, 10.5, 29.0], "elements": "O O O O O O Si O Si Si Si O O O O O Si Si Si O O O O O O Si Si Si O O O Si O O O O Si O O O O Si O O O O Si Si O O Si Si O O Si O O O O O Si Si Si Si O O O Si O O O Si O O Hf O O Hf O Hf O O O Hf O Hf O O O O Hf O Hf Hf Hf Hf O O O O O O Hf O O O Hf O Hf O O O O Hf O O Hf Hf O O O Hf O O Hf O Hf O O O Hf Hf O O O Hf Hf O O O O Hf O O O O O O O Eu Ti Ti Eu O O O O O O Ti Ti O O Ti O Ti O", "tags": "10111001101101000101001001100010000101111001000010001111001111100101010121112212222122111221211121121122211112112222121221122112211122122111222111111111111111111111111", "positions_angstrom": [[7.968, 2.701, 9.641], [5.072, 6.774, 6.429], [5.123, 6.42, 10.205], [7.629, 4.286, 11.48], [0.39, 8.51, 11.851], [7.881, 7.636, 6.092], [1.552, 8.604, 6.435], [3.972, 8.443, 11.096], [4.425, 5.103, 9.633], [4.148, 9.952, 6.267], [6.725, 0.435, 11.409], [6.585, 8.538, 10.742], [2.979, 3.093, 6.336], [9.759, 2.548, 18.108], [3.766, 5.393, 8.159], [9.77, 1.144, 8.524], [4.413, 2.364, 6.568], [5.351, 7.573, 11.307], [8.202, 1.289, 8.928], [5.616, 3.979, 9.637], [1.189, 4.68, 7.918], [5.832, 3.13, 6.26], [2.56, 10.186, 12.476], [2.469, 7.542, 7.299], [9.342, 5.638, 5.371], [0.142, 8.369, 10.267], [3.797, 9.97, 11.466], [9.357, 4.074, 5.818], [6.7, 7.83, 8.284], [0.802, 9.751, 7.298], [0.794, 6.957, 9.739], [0.252, 5.694, 8.779], [4.373, 0.968, 5.72], [9.897, 6.681, 7.779], [2.63, 5.498, 5.836], [7.907, 6.375, 10.118], [3.447, 0.871, 8.721], [5.525, 10.229, 15.883], [0.831, 9.768, 9.788], [6.205, 2.04, 11.422], [9.53, 5.725, 12.268], [7.42, 2.819, 6.54], [1.883, 1.278, 8.538], [4.946, 4.18, 12.748], [0.444, 3.66, 5.73], [4.423, 2.023, 8.156], [1.805, 4.212, 6.462], [0.62, 0.262, 8.537], [9.085, 8.572, 9.735], [3.784, 10.035, 7.86], [9.432, 7.019, 6.239], [6.34, 7.835, 6.706], [5.257, -0.046, 12.126], [9.881, 4.786, 9.808], [7.609, 7.875, 9.65], [3.269, 4.617, 10.675], [8.34, 2.939, 5.132], [7.462, 1.465, 7.473], [5.759, 7.157, 12.76], [3.703, 0.558, 10.275], [0.768, 3.099, 17.858], [8.786, 5.291, 10.922], [3.404, 4.592, 12.308], [3.541, 6.37, 6.884], [8.438, 3.956, 7.216], [7.362, 0.259, 9.881], [2.795, 9.296, 5.562], [6.774, 3.309, 10.541], [5.598, 9.187, 6.142], [0.188, 10.493, 13.578], [0.24, 7.899, 5.695], [1.187, 9.361, 12.998], [7.862, 2.698, 21.638], [0.23, 9.778, 16.715], [2.706, 6.22, 19.391], [1.181, 6.651, 16.165], [7.862, 9.699, 21.639], [4.024, 0.944, 22.136], [8.854, 6.166, 15.019], [1.358, 6.193, 23.231], [7.906, 0.946, 23.596], [10.39, 6.195, 21.837], [10.389, 2.695, 21.839], [7.92, 2.638, 19.5], [2.653, 4.444, 23.607], [1.359, 2.693, 23.231], [9.187, 7.231, 17.455], [7.179, 2.856, 17.493], [8.431, -0.28, 17.848], [7.906, 4.446, 23.594], [6.613, 2.693, 23.226], [3.652, 0.907, 20.039], [9.276, 4.444, 22.123], [3.059, 2.74, 19.507], [5.721, 4.463, 18.09], [7.47, 9.83, 19.598], [0.212, 0.944, 23.652], [3.801, 4.542, 19.984], [6.241, 8.896, 18.211], [5.466, 0.943, 23.657], [5.704, 2.301, 15.177], [9.18, 0.817, 19.998], [1.359, 9.693, 23.232], [0.212, 4.445, 23.653], [2.612, 6.197, 21.65], [3.347, 4.698, 15.362], [7.281, 9.553, 16.354], [9.151, 4.376, 20.023], [4.344, 1.204, 16.575], [10.388, 9.693, 21.84], [6.642, 1.057, 19.621], [4.327, 2.786, 17.869], [5.137, 9.694, 21.844], [6.612, 6.192, 23.225], [2.653, 0.947, 23.608], [5.465, 7.942, 23.656], [4.555, 8.083, 17.223], [9.276, 0.944, 22.124], [0.904, 9.551, 19.183], [2.611, 2.698, 21.648], [7.863, 6.197, 21.638], [9.089, 6.276, 19.379], [0.676, 6.627, 19.129], [2.654, 7.946, 23.605], [4.025, 7.943, 22.134], [8.816, 8.1, 20.036], [2.833, 9.628, 19.486], [5.466, 4.443, 23.656], [7.905, 7.945, 23.593], [1.624, 4.152, 18.755], [10.309, 0.448, 18.263], [0.614, 7.989, 17.474], [0.211, 7.942, 23.653], [5.137, 2.693, 21.844], [3.839, 7.362, 15.459], [6.613, 9.692, 23.226], [9.276, 7.943, 22.123], [7.869, 0.264, 12.501], [0.946, 3.276, 16.283], [4.505, 6.17, 18.034], [5.137, 6.193, 21.842], [4.024, 4.443, 22.135], [2.611, 9.7, 21.649], [3.747, 7.922, 20.075], [2.626, 3.277, 12.937], [8.376, 9.013, 14.729], [8.087, 0.971, 15.431], [0.945, 4.938, 14.215], [3.121, 5.997, 13.034], [5.248, 5.902, 14.414], [7.779, 6.346, 16.501], [8.897, 0.024, 14.034], [4.55, 2.04, 13.31], [6.462, 7.554, 16.062], [3.714, 10.105, 17.665], [6.611, 4.821, 15.976], [8.647, 3.502, 14.451], [6.384, 3.873, 19.738], [7.436, 5.704, 18.241], [2.127, 3.549, 14.897], [2.214, 6.652, 14.723], [3.124, 1.779, 15.145], [2.623, 7.896, 17.997], [7.39, 2.817, 15.688], [1.644, 8.254, 14.053], [9.626, 4.98, 13.963], [1.594, 1.705, 18.354]]}, "run_times": ["melt and quench of 2 cells with the learned potential PET-MAD, 64 runs (167 atoms): 2,162 to 5,588 s each on 4 vCPUs (AMD EPYC, Intel Xeon).", "r²SCAN relaxation in VASP, 128 runs (167 atoms): 905 to 18,581 s each on 16 vCPUs (AMD EPYC, Intel Xeon).", "HSE06 single point in VASP, 4 runs (167 atoms): 1,545 to 2,309 s each on 16 vCPUs (AMD EPYC)."]}